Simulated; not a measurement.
{"formula": "CaTiSiO5", "space_group": "C2/c", "property": "point defect", "of": {"defect": "Pr on Ca's site"}, "method": {"name": "r²SCAN supercell at one k-point, searched from several starting structures in PBEsol, corrected for its size, and set against HSE06's band edges, with the 4f electrons of Pr held in the core, as many as Pr³⁺ has", "program": "VASP 6.6.1, with our DFT code for the band edges and the permittivity, and pydefect 0.10.1 for the correction", "known_error": "This sort of defect wasn't checked systematically, but donors' levels deeper than 0.1 eV were 0.4 eV from measured ones on average, and anion vacancies' 0.6 eV; any level at which the 4f shell of Pr gains or loses an electron is missing, and so is any charge that needs one; formation energies were 0.5 eV off for Schottky and Frenkel pairs, nearly all in halides, and a like calculation of neutral oxygen vacancies was 0.8 eV off."}, "notes": ["Charges from +1 to −1 were calculated, in a supercell of 80 atoms whose images lie 9.9 Å apart. There, at one mean-value k-point, away from Γ, VASP relaxed ten defect structures with PBEsol, and then, with r²SCAN, the best at each charge that the defect held. A relaxation stops, often at its first step in the second functional, once it is predicted to gain under 4 meV more in the first or 8 meV in the second, and that gain is counted. One that runs out of steps may have up to 50 meV left. The size correction (after Kumagai and Oba) uses a static permittivity of 13 to 191 by axis.", "The competing phases have Pr only as trivalent, so a real phase with another valence could raise the defect's least cost.", "Only the nearest neighbours are listed, so longer bonds may be left out. In such a compound of Ti, HSE06's gap may be too wide as well as too narrow, and the levels' depths err with it. The edges' error also passes into the formation energies of charged states, and of those with a shallow or localised carrier.", "The remaining notes are on the crystal's structure and ground state.", "A measured crystal that otherwise matches it is reported with a distortion to a lower symmetry, which the calculated one lacks.", "In a wide-gap oxide of Ti, V, Nb, Ta, Mo or W, the gap in r²SCAN is typically 0 to 15% below the measured edge of absorption, by our tests."], "caution": "Some of these results are doubtful; see the notes after them.", "structure": {"cell": {"a": 6.574, "b": 8.697, "c": 7.038, "beta": 113.81}, "sites": [["Ca", "4e", 0, 0.3296, 0.25], ["Ti", "4a", 0, 0, 0], ["Si", "4e", 0, 0.681, 0.25], ["O", "4e", 0, 0.0702, 0.25], ["O", "8f", 0.1013, 0.2125, 0.6169], ["O", "8f", 0.1853, 0.4352, 0.9102]], "relaxed_in": "r²SCAN", "starting_structure": "a calculated one from the Materials Project"}, "values": {"host_band_gap_eV": 4.69, "stable_charges": [1], "further_charges_may_be_stable": true, "transition_levels": [], "formation_energy_with_fermi_level_at_valence_band_top_eV": {"+1": -4.18}, "formation_energy_with_fermi_level_in_mid_gap_eV": -1.83, "growth_for_these_energies": {"favours_the_defect": "most", "chemical_potentials_from_elements_at_0_K_eV": {"Pr": -3.33, "Ca": -3.18}, "in_equilibrium_with": ["solid Ti₂O₃ from the Materials Project", "solid Pr₂Si₂O₇ from the Materials Project"]}}, "ground_state": {"method": "r²SCAN", "program": "our DFT code", "energy_above_hull_meV_per_atom": 0, "magnetic_order": "none"}, "notes_on_the_results": {"notes": ["Aligned by the mean electrostatic potential, HSE06's valence-band top lies 0.75 eV below r²SCAN's, and its conduction-band bottom 0.48 eV above r²SCAN's, whose gap is 3.46 eV with the supercell's settings. Unless it is said below, a deep level stays put while those edges move, so its depth changes by that edge's shift.", "It isn't known whether the defect can turn negative.", "At a charge of +1, it has 7 O at 2.32 to 2.58 Å, where Ca had 7 O at 2.26 to 2.60 Å. At a charge of 0 the defect has the localised electron. 88% of its orbital is on one Ti. The Ti's 6 bonds to O, of 1.85 to 2.07 Å, lengthen by between 0.04 and 0.10 Å.", "The following capture's numbers are only for information, and aren't settled, since the energy of one of its two charges isn't. At a charge of 0 the defect can capture a hole from the valence-band top, which frees 3.95 eV. The atoms then move, by 1.5 amu^½ Å in mass-weighted distance, and give 0.89 eV to phonons, so the emission peaks at 3.05 eV. Of that relaxation, 0.39 eV is the correction for the cell's size, mostly for the ions' polarisation beyond it. The motion and its forces are only those within the cell. By the forces that set off that motion, the phonons' mean energy is 95 meV, and so the Huang–Rhys factor is 9.5. That makes the band 0.68 eV wide at half its height in the cold, and 0.70 eV at 300 K. The two states' parabolas cross 2.6 eV up, which is the classical barrier to capture without light. Any error in HSE06's gap passes into these energies.", "The 4f electrons of Pr are held in the core, so any band edge, level or trapping that they would bring is left out. At a charge of −1 the extra electrons spread widely from each of the search's usual starting structures that settled in PBEsol, whose conduction band lies too low. A DX centre isn't ruled out.", "An electron traps itself beside it by 0.74 eV, and in the perfect crystal by 0.60 eV, so the defect hardly binds it, and the energy and levels at a charge of 0 aren't counted.", "These numbers aren't settled, and are only for information. With the Fermi level at the valence-band top, the formation energy came out at −0.23 eV at a charge of 0. A localised carrier's energy is from an orbital of the distorted cell without it, and moves with its band edge from r²SCAN to HSE06. Counted from the valence-band top, the runs put the level (+1/0) at 3.95 eV.", "O₂ is taken as no richer than at 1000 K and 1 bar, and all else is at 0 K. With the Fermi level less than 4.18 eV above the valence-band top its energy is below zero, so it would form until it had pushed the Fermi level back."]}, "run_times": {"this_property": ["Our DFT code, r²SCAN single point (16 atoms, 48 k-points): 8 s on 4 vCPUs (AMD EPYC).", "Our DFT code, HSE06 single point with band energies (16 atoms, 30 k-points, bands at 5 k-points): 61 s on 16 vCPUs (AMD EPYC).", "Our DFT code, r²SCAN single point with band energies (16 atoms, 120 k-points, bands at 4 k-points): 12 s on 4 vCPUs (AMD EPYC).", "Our DFT code, r²SCAN DFPT Γ-point phonons, permittivity and Born charges with their ground state (16 atoms, 48 k-points, further k-points of its own for the field's response): 27 s on 16 vCPUs (AMD EPYC).", "Our DFT code, r²SCAN DFPT Γ-point phonons with their ground state (16 atoms, 245 k-points): 56 s on 16 vCPUs (AMD EPYC).", "pydefect, finite-size charge corrections, 16 runs: 3 to 5 s each on 4 vCPUs (AMD EPYC), summing to 67 s.", "Its runs, timed or not, include those on the perfect crystal, and any on an element, but not those behind its hull of competing phases."]}}